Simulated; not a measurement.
{"material": "LuHCl", "space_group": "R-3m (166)", "method": "Plane-wave PAW DFT in our DFT code, on a perfect, fully ordered crystal, which may really be disordered, or stable only at another pressure or temperature. The main method, r²SCAN, relaxed it at 0 K within its space group, and searched its primitive cell for a lower electronic or magnetic state. Its Fermi surface is in r²SCAN, PBEsol, LAK (the meta-GGA of Lebeda, Aschebrock and Kümmel), HSE06 and r²SCAN with spin–orbit coupling, all from that structure and any moments, with no further search. Spin–orbit coupling is left out unless it's named. The interpolated bands were cut into sheets at a row of energies, for a thermal mean at 295 K, and Chambers's formula was summed over the electrons' semiclassical orbits on them, without magnetic breakdown. Except in any section on phonons, the scattering isn't calculated. Every state is assumed to have either the same mean free path λ or the same relaxation time, whose size then cancels from the weak-field Hall coefficient. The Hall tensors for assumed scattering in r²SCAN, PBEsol, LAK, HSE06 and r²SCAN with spin–orbit coupling, at 295 and 0 K, and any bands' parts of them, come instead from further runs, in which our own code summed the weak-field limit of Chambers's formula over the sheets' triangles, with no orbits. Those sheets were cut at the usual accuracy.", "definitions": "The Hall tensor R is that of E = (R B) × J, and is negative for electrons. Its mean is a third of its trace. The Hall density is 1/|eR|, from that mean, and counts the carriers only for a single round pocket. ρλ is the resistivity times an equal path, and its mean is that of the mean conductivity. The Hall mobility is the size of the mean R over the mean resistivity, so in an anisotropic metal it mixes directions. It's left out where the anisotropy is extreme, or puts it above the mobility for every choice of axes. The ballistic conductance is per area of the named plane. x lies along a, y in the plane of a and b, and z at right angles to both.", "tests": "Our tests, as shares of a Hall tensor's largest component (or of 0.5e-10 m³/C, if that is more), for assumed scattering: in the main method, finer meshes and sheets moved about 4,000 metals' tensors at 0 K by a median 0.3%, about one in 100 by over 10%, and the worst by 56%. Our own sum over the triangles stands in for the orbits where the usual sheets failed, where ρλ differs over tenfold between directions, or where the tensors at 0 and 295 K lie very far apart. In PBEsol, VASP with BoltzTraP2 repeated 131 cells of up to 8 atoms within a median 2.5% for equal paths and 5% for equal times, though a tenth were over about 20% off, and the worst 73%. The finer settings moved the mean transverse magnetoresistance at 100 T nm by a median 0.3% of itself and up to 20%, where it's over 0.001%. HSE06's k-mesh is twice as coarse as the others', and neither it nor the phonons' meshes were tested.", "lab_check": "Our Hall coefficients missed their lab check, which was fixed beforehand for equal paths. In 15 nonmagnetic compounds at room temperature, two of them silicides and none an aluminide, the main method's differed from the measured ones by a median 59%, with one sign wrong, and 5 of 14 elements' signs were wrong too. For equal times the compounds' differed by 57%, with no sign wrong. With the phonons' own scattering they differed by 39%, with no sign wrong, in the 14 that gave a value. Most of the measurements are of films or were read off figures, and three doubtful ones were left out. Other studies of three of our worst misses, which we looked for only afterwards, differ from those used by up to tenfold and lie nearer to ours, so these figures may overstate our errors up to twofold.", "doubts": ["Dispersion may matter to its structure, and was left out, so any weakly bound layers or chains may lie too far apart.", "Some of these results are doubtful; see the notes after them."], "with_the_phonons'_scattering": "Its phonons weren't calculated, so its stability is unchecked too.", "Hall_coefficient_at_295_K_for_assumed_scattering_1e-10_m3_C": {"r²SCAN": {"equal_mean_free_paths": {"field along a": -78.7, "field along c": -26.6, "mean": -61.3}, "equal_relaxation_times": {"field along a": -38.5, "field along c": 49.5, "mean": -9.19}}, "PBEsol": {"equal_mean_free_paths": {"field along a": -56.3, "field along c": -22.3, "mean": -45.0}, "equal_relaxation_times": {"field along a": -33.7, "field along c": 30.8, "mean": -12.2}}, "LAK": {"equal_mean_free_paths": {"field along a": -93.0, "field along c": -27.2, "mean": -71.1}, "equal_relaxation_times": {"field along a": -40.7, "field along c": 64.2, "mean": -5.74}}, "HSE06": {"equal_mean_free_paths": {"field along a": -99.8, "field along c": -29.5, "mean": -76.4}, "equal_relaxation_times": {"field along a": -42.6, "field along c": 70.6, "mean": -4.91}}, "r²SCAN with spin–orbit coupling": {"equal_mean_free_paths": {"field along a": -80.8, "field along c": -26.7, "mean": -62.8}, "equal_relaxation_times": {"field along a": -39.7, "field along c": 49.0, "mean": -10.1}}}, "its_mean_for_equal_paths": {"sign": "All 5 methods with a value have it negative, though they share that assumption.", "range_across_methods_1e-10_m3_C": 31.4, "as_percent_of_their_mean_size": 50.0}, "from_that_mean": {"r²SCAN": {"sign": "as of electrons", "Hall_density_1e22_per_cm3": 0.102, "Hall_density_per_atom": 0.0179}, "PBEsol": {"sign": "as of electrons", "Hall_density_1e22_per_cm3": 0.139, "Hall_density_per_atom": 0.0244}, "LAK": {"sign": "as of electrons", "Hall_density_1e22_per_cm3": 0.0878, "Hall_density_per_atom": 0.0154, "Hall_mobility_for_each_nm_of_path_cm2_V_s": 7.99}, "HSE06": {"sign": "as of electrons", "Hall_density_1e22_per_cm3": 0.0817, "Hall_density_per_atom": 0.0144, "Hall_mobility_for_each_nm_of_path_cm2_V_s": 8.29}, "r²SCAN with spin–orbit coupling": {"sign": "as of electrons", "Hall_density_1e22_per_cm3": 0.0995, "Hall_density_per_atom": 0.0175}}, "by_band_in_r²SCAN_for_equal_paths": {"about": "The bands near the Fermi level, upwards in energy, but for those with next to no part. Two that a screw axis sticks together on a face of the zone count as one.", "bands": [{"percent_of_the_conductivity": 38.7, "part_of_the_mean_Hall_coefficient_1e-10_m3_C": 6.49}, {"percent_of_the_conductivity": 61.3, "part_of_the_mean_Hall_coefficient_1e-10_m3_C": -67.8}]}, "magnetoresistance": {"about": "The rise of the resistivity in a field, in % and to no finer than 0.001, for equal paths. It depends only on the field times the path. A mean is over fields and currents along x, y and z. These values have no lab check.", "transverse_mean": {"r²SCAN": {"100 T nm": 0.94, "1000 T nm": 63.0}, "PBEsol": {"100 T nm": 0.8, "1000 T nm": 55.0}, "LAK": {"100 T nm": 0.97, "1000 T nm": 65.0}, "HSE06": {"100 T nm": 1.0, "1000 T nm": 68.0}, "r²SCAN with spin–orbit coupling": {"100 T nm": 0.95, "1000 T nm": 63.0}}, "longitudinal_mean": {"r²SCAN": {"100 T nm": 0.13, "1000 T nm": 2.0}, "PBEsol": {"100 T nm": 0.12, "1000 T nm": 2.1}, "LAK": {"100 T nm": 0.12, "1000 T nm": 2.1}, "HSE06": {"100 T nm": 0.13, "1000 T nm": 2.1}, "r²SCAN with spin–orbit coupling": {"100 T nm": 0.13, "1000 T nm": 2.0}}, "in_r²SCAN_at_100_T_nm": {"field along x": {"current along x": 0.033, "current along y": 0.082, "current along z": 1.1}, "field along y": {"current along x": 0.082, "current along y": 0.034, "current along z": 1.1}, "field along z": {"current along x": 1.6, "current along y": 1.6, "current along z": 0.31}}}, "Fermi_surface": {"r²SCAN": {"rho_lambda_1e-16_ohm_m2": {"along a": 55.0, "along c": 1290.0, "mean": 80.8}, "mean_speed_1e5_m_s": 3.88, "ballistic_conductance_1e15_S_m2": {"(0001)": 0.018, "(10-10)": 0.117, "(11-20)": 0.117, "(10-11)": 0.116}}, "PBEsol": {"rho_lambda_1e-16_ohm_m2": {"along a": 46.7, "along c": 1310.0, "mean": 68.9}, "mean_speed_1e5_m_s": 3.8, "ballistic_conductance_1e15_S_m2": {"(0001)": 0.02, "(10-10)": 0.138, "(11-20)": 0.137, "(10-11)": 0.137}}, "LAK": {"rho_lambda_1e-16_ohm_m2": {"along a": 61.1, "along c": 981.0, "mean": 88.9}, "mean_speed_1e5_m_s": 4.02, "ballistic_conductance_1e15_S_m2": {"(0001)": 0.0194, "(10-10)": 0.106, "(11-20)": 0.106, "(10-11)": 0.105}}, "HSE06": {"rho_lambda_1e-16_ohm_m2": {"along a": 63.2, "along c": 1070.0, "mean": 92.1}, "mean_speed_1e5_m_s": 4.28, "ballistic_conductance_1e15_S_m2": {"(0001)": 0.0181, "(10-10)": 0.102, "(11-20)": 0.102, "(10-11)": 0.101}}, "r²SCAN with spin–orbit coupling": {"rho_lambda_1e-16_ohm_m2": {"along a": 55.5, "along c": 1320.0, "mean": 81.6}, "mean_speed_1e5_m_s": 3.76, "ballistic_conductance_1e15_S_m2": {"(0001)": 0.0177, "(10-10)": 0.116, "(11-20)": 0.116, "(10-11)": 0.115}}}, "at_0_K": {"Hall_coefficient_1e-10_m3_C": {"r²SCAN": {"equal_mean_free_paths": {"field along a": -46.5, "field along c": -31.5, "mean": -41.5}, "equal_relaxation_times": {"field along a": -38.7, "field along c": 49.8, "mean": -9.18}}, "PBEsol": {"equal_mean_free_paths": {"field along a": -34.5, "field along c": -24.1, "mean": -31.1}, "equal_relaxation_times": {"field along a": -33.8, "field along c": 30.7, "mean": -12.3}}, "LAK": {"equal_mean_free_paths": {"field along a": -59.4, "field along c": -36.7, "mean": -51.8}, "equal_relaxation_times": {"field along a": -41.0, "field along c": 65.0, "mean": -5.63}}, "HSE06": {"equal_mean_free_paths": {"field along a": -63.5, "field along c": -39.6, "mean": -55.5}, "equal_relaxation_times": {"field along a": -42.9, "field along c": 71.5, "mean": -4.8}}, "r²SCAN with spin–orbit coupling": {"equal_mean_free_paths": {"field along a": -47.1, "field along c": -32.0, "mean": -42.1}, "equal_relaxation_times": {"field along a": -39.8, "field along c": 49.3, "mean": -10.1}}}, "largest_change_of_a_component_with_finer_meshes_and_sheets_in_r²SCAN": {"equal_mean_free_paths": {"1e-10_m3_C": 0.13, "percent_of_the_largest_component": 0.3}, "equal_relaxation_times": {"1e-10_m3_C": 0.089, "percent_of_the_largest_component": 0.2}}}, "copper_calculated_likewise": {"Hall_coefficient_at_295_K_1e-10_m3_C": {"with_the_phonons'_scattering": {"r²SCAN": -0.399, "PBEsol": -0.389, "RPBE": -0.477}, "equal_mean_free_paths": {"r²SCAN": -0.357, "PBEsol": -0.358, "LAK": -0.35, "HSE06": -0.375}, "equal_relaxation_times": {"r²SCAN": -0.452, "PBEsol": -0.453, "LAK": -0.444, "HSE06": -0.472}}, "transverse_magnetoresistance_at_100_T_nm_percent": {"r²SCAN": 0.027, "PBEsol": 0.027, "LAK": 0.027, "HSE06": 0.028}}, "structure_in_r²SCAN": {"conventional_cell": {"lengths_A": [3.6265, 3.6265, 27.7694], "angles_deg": [90.0, 90.0, 120.0]}, "primitive_vectors_A": [[1.8133, 1.0469, 9.2565], [-1.8133, 1.0469, 9.2565], [0.0, -2.0938, 9.2565]], "fractional_sites": [["Lu", 0.1198, 0.1198, 0.1198], ["Lu", 0.8802, 0.8802, 0.8802], ["H", 0.1959, 0.1959, 0.1959], ["H", 0.8041, 0.8041, 0.8041], ["Cl", 0.3927, 0.3927, 0.3927], ["Cl", 0.6073, 0.6073, 0.6073]]}, "notes_on_the_results": {"doubts": ["For a field along at least one axis, the Hall coefficient's sign depends on the scattering.", "In r²SCAN its ρλ differs 23-fold between directions, so a polycrystal's Hall coefficient can lie far from this mean.", "In r²SCAN, PBEsol and r²SCAN with spin–orbit coupling it conducts so poorly in some direction that the Hall components with the current or the Hall voltage along it, and so their mean, may be numerically unsure."]}, "run_times": ["r²SCAN relaxation of the crystal, with a search for lower electronic states, in our DFT code (6 atoms): 358 s on 32 vCPUs (AMD EPYC 9755).", "r²SCAN Fermi sheets at 295 K, with their orbits in a magnetic field, in our DFT code (6 atoms): 33 s on 16 vCPUs (AMD EPYC).", "r²SCAN Fermi sheets at 0 K, with their orbits in a magnetic field, in our DFT code, 2 runs (6 atoms): 67 to 107 s each on 16 vCPUs (Intel Xeon).", "PBEsol Fermi sheets at 295 K, with their orbits in a magnetic field, in our DFT code (6 atoms): 38 s on 16 vCPUs (Intel Xeon).", "PBEsol Fermi sheets at 0 K, with their orbits in a magnetic field, in our DFT code (6 atoms): 104 s on 16 vCPUs (Intel Xeon).", "LAK Fermi sheets at 295 K, with their orbits in a magnetic field, in our DFT code (6 atoms): 60 s on 16 vCPUs (AMD EPYC).", "LAK Fermi sheets at 0 K, with their orbits in a magnetic field, in our DFT code (6 atoms): 46 s on 16 vCPUs (Intel Xeon).", "HSE06 Fermi sheets at 295 K, with their orbits in a magnetic field, in our DFT code (6 atoms): 318 s on 16 vCPUs (Intel Xeon).", "HSE06 Fermi sheets at 0 K, with their orbits in a magnetic field, in our DFT code (6 atoms): 248 s on 16 vCPUs (Intel Xeon).", "r²SCAN with spin–orbit coupling Fermi sheets at 295 K, with their orbits in a magnetic field, in our DFT code (6 atoms): 146 s on 16 vCPUs (Intel Xeon).", "r²SCAN with spin–orbit coupling Fermi sheets at 0 K, with their orbits in a magnetic field, in our DFT code (6 atoms): 73 s on 16 vCPUs (AMD EPYC).", "r²SCAN Fermi sheets at 295 K, for the sum over their triangles, in our DFT code (6 atoms): 47 s on 16 vCPUs (AMD EPYC).", "PBEsol Fermi sheets at 295 K, for the sum over their triangles, in our DFT code (6 atoms): 72 s on 16 vCPUs (Intel Xeon).", "LAK Fermi sheets at 295 K, for the sum over their triangles, in our DFT code (6 atoms): 162 s on 16 vCPUs (Intel Xeon).", "HSE06 Fermi sheets at 295 K, for the sum over their triangles, in our DFT code (6 atoms): 653 s on 16 vCPUs (Intel Xeon).", "r²SCAN with spin–orbit coupling Fermi sheets at 295 K, for the sum over their triangles, in our DFT code (6 atoms): 270 s on 16 vCPUs (Intel Xeon).", "r²SCAN Fermi sheets at 0 K, for the sum over their triangles, in our DFT code (6 atoms): 131 s on 16 vCPUs (Intel Xeon)."]}